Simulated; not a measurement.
{"formula": "H3PO4", "space_group": "P2_1/c", "property": "relaxed structure and ground state", "method": {"name": "HSEsol", "program": "dft", "in_general": "The crystal is relaxed with density functional theory in a plane-wave PAW code, using HSEsol, a hybrid of PBEsol with a quarter of exact exchange at short range, with spin. DFT starts from a learned potential's guess (PET-MAD or PET-OMat) where that lies near the starting structure, and from the starting structure too where the guess goes far. A few collinear magnetic orders are tried wherever a moment survives, and the relaxation keeps the starting symmetry unless such an order lowers it. All this is at 0 K, for perfectly ordered crystals, without zero-point energy, spin–orbit coupling, a Hubbard U or long-range dispersion forces. Here r²SCAN relaxes each crystal first and searches its magnetic orders. HSEsol then relaxes it again on a coarser k-mesh, and its energy is corrected to the usual mesh by the change that r²SCAN shows between the two. In HSE06, where we tested it, that leaves an error of about 2 meV per atom in an insulator, and up to 20 in a metal. Where both functionals give a crystal no moments and a gap of over 0.15 eV, and r²SCAN shows that the coarser mesh displaces its structure, that is corrected in the same way.", "caveats": ["HSEsol keeps HSE06's screening length, which HSE06's authors chose partly by its agreement with 13 solids' measured band gaps, and this crystal may have been among them."]}, "structure": {"cell": {"a": 5.864, "b": 4.724, "c": 11.981, "beta": 97.2}, "sites": [["H", "4e", 0.0068, 0.1312, 0.32], ["H", "4e", 0.2226, 0.0773, 0.9335], ["H", "4e", 0.3744, -0.0061, 0.6711], ["P", "4e", 0.2904, 0.6828, 0.8539], ["O", "4e", 0.1657, 0.1034, 0.3654], ["O", "4e", 0.2238, 0.6868, 0.2401], ["O", "4e", 0.2284, 0.6267, 0.4505], ["O", "4e", 0.4508, 0.125, 0.6206]], "relaxed_in": "HSEsol", "starting_structure": "a calculated one from the Materials Project", "before_relaxation": {"space_group": "P2_1/c", "cell": {"a": 5.748, "b": 4.732, "c": 11.495, "beta": 95.8}, "sites": [["H", "4e", 0.0158, 0.1349, 0.3232], ["H", "4e", 0.2243, 0.0757, 0.9522], ["H", "4e", 0.3652, 0.0075, 0.6711], ["P", "4e", 0.2914, 0.6886, 0.8609], ["O", "4e", 0.1715, 0.1027, 0.3732], ["O", "4e", 0.2171, 0.6781, 0.2443], ["O", "4e", 0.2274, 0.6299, 0.4655], ["O", "4e", 0.4427, 0.1413, 0.618]]}}, "values": {"volume_Å3_per_atom": 10.29, "density_g_per_cm3": 1.98, "formation_energy_eV_per_atom": -1.674, "band_gap_eV": 7.94, "least_direct_gap_eV": 7.94, "magnetic_order": "none"}, "notes_on_the_results": {"notes": ["Relaxed H₃PO₄: space group P2_1/c, 32 atoms in the primitive cell, 10.29 Å³ per atom, 1.98 g/cm³", "Neighbours: H1 has 1 O at 1.03 Å, and faces 1 O at 1.47 Å (O–H···O 176°). H2 and H3 have 1 O at 0.98 to 1.01 Å, and face 1 O at 1.54 to 1.73 Å (O–H···O 162 to 171°). P has 4 O at 1.50 to 1.55 Å. O1, O3 and O4 have 1 H at 0.98 to 1.03 Å and 1 P at 1.53 to 1.55 Å. O2 has 1 H at 1.47 Å on another atom and 1 P at 1.50 Å.", "The strongest bonds, judged by their lengths, form separate H₃PO₄ groups, and the shortest contact between those is H–O at 1.47 Å. Between atoms other than H it is O–O at 2.50 Å.", "Formation energy: −1.674 eV per atom, from H₂ molecules, black P (space group Cmce; measured enthalpies usually start from red P or else from white P, which lies higher) and O₂ molecules.", "Magnetism: no moments.", "r²SCAN had relaxed the crystal to 10.00 Å³ per atom.", "Band gap (HSEsol): 7.94 eV, direct, at Γ. On this structure r²SCAN's gap is 6.78 eV, and direct."]}, "run_times": {"this_calculation": ["The learned potential PET-MAD, first guess at the structure, which DFT may not use (32 atoms): 15 s on 4 vCPUs (Intel Xeon).", "r²SCAN single point, 2 runs (32 atoms): 7 s (32 k-points, spin-polarised) and 9 s (120 k-points) on 16 vCPUs.", "r²SCAN single point (32 atoms, 12 k-points): 10 s on 4 vCPUs (Intel Xeon).", "r²SCAN relaxation, 2 runs (32 atoms): 9 s (120 k-points, 2 steps) and 10 s (32 k-points, 10 steps) on 16 vCPUs.", "HSEsol relaxation (32 atoms, 12 k-points, 13 steps): 4.1 min on 16 vCPUs (AMD EPYC).", "r²SCAN single point with band energies (32 atoms, 32 k-points, bands at 88 k-points): 11 s on 16 vCPUs (Intel Xeon).", "r²SCAN single point with band energies (32 atoms, 32 k-points, bands at 5 k-points): 8 s on 4 vCPUs (AMD EPYC).", "HSEsol single point with band energies (32 atoms, 18 k-points, bands at 1 k-point): 43 s on 16 vCPUs (AMD EPYC).", "Together these used 92 vCPU-minutes."]}}